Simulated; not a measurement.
{"formula": "Zn3MnO4", "space_group": "Pmn2_1", "property": "refractive index and optical absorption", "method": {"name": "r²SCAN+U by independent particles, moved to HSE06's gap, without excitons, local fields, phonons or spin–orbit coupling", "program": "dft", "known_error": "We have no test on magnets, and in our tests on 54 other crystals with direct gaps over 1.2 eV, it missed the refractive index measured below the gap by 3% on average."}, "notes": ["HSE06 can hold up moments and open a false gap in a compound that is really a metal, as many with one d electron or a mixed valence are.", "The onsets share the error of HSE06's gap. In our tests on eight chalcogenides of divalent manganese, HSE06 missed the measured gap by 0.3 eV on average, and was about 1 eV too narrow in the one oxide.", "The remaining notes are on the crystal's structure and ground state.", "In our tests on oxides of divalent Mn or Ni, the gap in r²SCAN with a U was mostly too narrow, by up to 1.8 eV.", "r²SCAN+U can choose the wrong magnetic order, or give one to a crystal that really has none."], "caution": "Some of these results are doubtful; see the notes after them.", "structure": {"cell": {"a": 6.547, "b": 5.672, "c": 5.264}, "sites": [["Zn", "2a", 0, 0.1719, 0], ["Zn", "4b", 0.2494, 0.665, 0.0007], ["Mn", "2a", 0, 0.8353, 0.5005], ["O", "2a", 0, 0.1793, 0.6243], ["O", "2a", 0, 0.8371, 0.1067], ["O", "4b", 0.2434, 0.3379, 0.1253]], "relaxed_in": "r²SCAN+U (U = 1.7 eV on Mn)", "starting_structure": "a calculated one from the Alexandria database"}, "values": {"refractive_index_at_long_wavelengths": 1.98, "electronic_permittivity": 3.93, "refractive_index_at_589_nm": 2.07, "refractive_index_at_589_nm_by_polarisation": {"along a": 2.03, "along b": 2.05, "along c": 2.14}, "birefringence_at_long_wavelengths": 0.004, "birefringence_at_589_nm": 0.109, "abbe_number": null, "onset_of_direct_absorption_at_1_per_μm_eV": 1.68, "onset_above_band_gap_eV": 0.06, "onset_of_direct_absorption_at_10_per_μm_eV": 3.75, "direct_absorption_at_589_nm_per_μm": 4.2, "efficiency_of_an_ideal_solar_cell_0.5_μm_thick_by_direct_absorption_percent": 27.7}, "ground_state": {"method": "r²SCAN+U", "program": "dft", "energy_above_hull_meV_per_atom": 12, "magnetic_order": "ferromagnetic", "kind_of_order_is_decided_in_this_method": false}, "notes_on_the_results": {"notes": ["Every transition is moved up by 1.08 eV, which makes the least direct gap 1.62 eV, as in HSE06. That is also its band gap.", "The transition across r²SCAN+U's least direct gap, at Γ, is weak: its Kane energy 2|p|²/m is 0.90 eV, as a mean over polarisations (2.7 along a, 0.00 along b and 0.00 along c). The first transition at that point whose mean Kane energy is 1 eV or more lies 0.20 eV higher.", "Some polarisation reaches 1 per μm at 1.64 eV, and at 1.83 eV all of them do, a spread of 0.20 eV. By axis, it is first reached at 1.64 eV along a, 1.69 eV along b and 1.83 eV along c.", "Up to 9 eV, the mean ε₂, smoothed, has a peak of 3.2 at 8.1 eV.", "Light of 589 nm lies above the direct gap, so the index there is the real part of a complex one, which we haven't tested and which can change fast with the wavelength. The mean index doesn't rise from 656 nm to 486, where it is 2.13 and 2.01, so it has no Abbe number.", "Sunlight (AM1.5G) offers 24.7 mA/cm² above the band gap of 1.62 eV, of which a film 500 nm thick on a mirror, with no reflection at its front, absorbs 22.7. With only the radiative loss of a perfect absorber with that gap, a film's efficiency would be 27.7%. That is as uncertain as the absorption near the edge.", "The shift exceeds the gap that it corrects, so the strength of the absorption near the edge is uncertain. Where that absorption is strong, the index is uncertain too, even at long wavelengths. In a magnet one shift for all transitions is crude, and those within an ion's own shell, which colour many such crystals, are missing.", "The remaining notes are on the crystal's structure and ground state.", "The magnetic order is undecided, since the lowest states are too close to rank with confidence.", "The gap depends on the order: in r²SCAN+U and on the same k-points, another state, with opposed spins and no net moment, has a gap that is 0.39 eV wider."]}, "run_times": {"this_property": ["HSE06 single point with band energies (16 atoms, 36 k-points, bands at 5 k-points, spin-polarised): 54 s on 16 vCPUs (AMD EPYC).", "r²SCAN+U single point with independent-particle optics, 2 runs (16 atoms, 240 k-points, spin-polarised): 46 s (1 k-point for the optics, 31 empty bands) and 8.5 min (55 empty bands) on 16 vCPUs (AMD EPYC).", "Together these used 2.7 vCPU-hours."]}}